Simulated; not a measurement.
{"formula": "ZrSiSb2", "space_group": "Pm", "property": "Mössbauer parameters", "of": {"nucleus": "121Sb"}, "method": {"name": "r²SCAN", "program": "dft", "known_error": "In our tests its isomer shifts missed 16 measured ones by 0.5 mm/s on average, and its quadrupole couplings missed 83 measured ones of various elements, three of them Sb's, by 10% in the median."}, "notes": ["The parameters are for atoms at rest. Velocities are for the γ ray of 37.13 keV. The coupling is eQVzz, for the ground level's tabulated quadrupole moment Q of −543 mb (Stone, IAEA, INDC(NDS)-0833, 2021). A site's number counts its element's sites in the structure's order.", "The isomer shift is against InSb, from the density at the nucleus by a straight line that is fitted to the measured shifts of 16 sites. In our tests that line put InSb itself at +0.47 mm/s, and not at zero. How well it ranks similar crystals hasn't been tested.", "Spin–orbit coupling is left out, which can move the gradients at and beside Sb. In our tests it moved some heavy elements' by next to nothing, and Bi's in Bi₂Se₃ by over half."], "structure": {"cell": {"a": 4.172, "b": 3.971, "c": 5.812, "beta": 110.97}, "sites": [["Zr", "1a", 0, 0, 0], ["Si", "1b", 0.0851, 0.5, 0.3563], ["Sb", "1a", 0.6872, 0, 0.4192], ["Sb", "1b", 0.4161, 0.5, 0.8293]], "relaxed_in": "r²SCAN", "starting_structure": "a calculated one from the Alexandria database"}, "values": {"sites": {"Sb1": {"isomer_shift_mm_per_s": -0.68, "quadrupole_coupling_mm_per_s": 8.35, "Vzz_1e21_V_per_m2": -19.0, "asymmetry": 0.37, "Vzz_axis": "at 87° to its shortest bond (to Si)"}, "Sb2": {"isomer_shift_mm_per_s": 0.56, "quadrupole_coupling_mm_per_s": -7.8, "Vzz_1e21_V_per_m2": 17.8, "asymmetry": 0.18, "Vzz_axis": "towards a neighbouring Si"}}, "mean_isomer_shift_mm_per_s": -0.06}, "ground_state": {"method": "r²SCAN", "program": "dft", "energy_above_hull_meV_per_atom": 56, "magnetic_order": "none"}, "notes_on_the_results": {"notes": ["By Löwdin's projections, Sb1's valence shell holds 1.63 s and 3.30 p electrons, of which the p orbital along the axis of Vzz holds 1.27 electrons, and the two across it 1.02 each on average; Sb2's valence shell holds 1.58 s and 3.52 p electrons, of which the p orbital along the axis of Vzz holds 1.01 electrons, and the two across it 1.26 each on average. These counts move charge from anions to cations, so they compare only between sites with like neighbours, and to about 0.03 electron. In our tests such counts followed large changes of a gradient, but not always those of about 10%. In a few test crystals an s electron was worth about −19 mm/s of shift, and a p electron +1."]}, "run_times": {"this_property": ["r²SCAN single point with electric field gradients, 2 runs (4 atoms): 28 s (4,500 k-points) and 38 s (11,424 k-points) on 16 vCPUs.", "r²SCAN single point (4 atoms, 2,376 k-points): 14 s on 16 vCPUs (AMD EPYC).", "Together these used 21 vCPU-minutes."]}}